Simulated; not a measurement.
{"formula": "Ba2ErSbO6", "space_group": "Fm-3m", "property": "elastic stiffness", "method": {"name": "r²SCAN, from the stresses under strains of about 1% with the atoms relaxed, at 0 K", "program": "our DFT code", "known_error": "In our tests of r²SCAN on semiconductors and insulators without moments, the bulk modulus was typically 6% from the measured one (167 crystals), and the shear modulus 4%, mostly too high (57)."}, "notes": ["The constants are the independent ones, in Voigt's notation.", "The first three moduli are a polycrystal's, as Hill's means of Reuss's and Voigt's bounds, and they give the sound speeds and the Debye temperature. The hydrostatic bulk modulus is a single crystal's, in the limit of zero pressure. The minimum conductivity is Cahill's estimate of what vibrations alone would carry in the same solid fully disordered, at high temperature, and isn't the crystal's.", "An elastically stable crystal can still have unstable vibrations.", "With 4f held in the core, any softening from those electrons' order or their response to a strain is left out. In our tests on 19 such crystals of trivalent lanthanides, eight of them elements, the bulk modulus was typically 4% from the measured one.", "The values leave out spin–orbit coupling.", "The remaining notes are on the crystal's structure and ground state.", "Er is calculated as trivalent, with its 4f electrons held in the core, so their moment and levels are left out. Its PAW file is pslibrary's, regenerated with an added f projector that was set by agreement with VASP.", "The gap in r²SCAN is usually too narrow, but the 4f levels that are left out, above all Pr's and Tb's, can really lie inside a wide gap, and make the real one narrower still.", "The ground state's values with spin–orbit coupling are our DFT code's without it, plus the changes that VASP finds in r²SCAN, since our DFT code can't add it with our PAW files that hold 4f electrons in the core."], "structure": {"cell": {"a": 8.393}, "sites": [["Ba", "8c", 0.25, 0.25, 0.25], ["Er", "4a", 0, 0, 0], ["Sb", "4b", 0.5, 0.5, 0.5], ["O", "24e", 0.2626, 0, 0]], "relaxed_in": "r²SCAN", "starting_structure": "a measured one from the Crystallography Open Database"}, "values": {"bulk_modulus_GPa": 149, "shear_modulus_GPa": 92.1, "young_modulus_GPa": 229, "poisson_ratio": 0.24, "elastically_stable": true, "elastic_constants_GPa": {"C11": 293, "C12": 76.9, "C44": 82.6}, "density_g_per_cm3": 7.41, "hydrostatic_bulk_modulus_GPa": 149, "bulk_modulus_bounds_GPa": [149, 149], "shear_modulus_bounds_GPa": [91.3, 92.9], "universal_anisotropy_index": 0.09, "bulk_over_shear_modulus": 1.62, "young_moduli_along_x_y_z_GPa": [262, 262, 262], "linear_compressibilities_along_x_y_z_per_TPa": [2.24, 2.24, 2.24], "longitudinal_sound_speed_km_per_s": 6.06, "transverse_sound_speed_km_per_s": 3.52, "mean_sound_speed_km_per_s": 3.91, "debye_temperature_K": 474, "minimum_lattice_thermal_conductivity_W_per_m_K": 1.2}, "ground_state": {"method": "r²SCAN", "program": "our DFT code", "energy_above_hull_meV_per_atom": 0, "magnetic_order_without_4f_moments": "none"}, "run_times": {"this_property": ["Our DFT code, r²SCAN relaxation in a fixed cell for the elastic constants, 2 runs (10 atoms, 5×5×5 k-mesh, 3 steps): 22 to 23 s each on 4 vCPUs (AMD EPYC)."]}}